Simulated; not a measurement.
{"fragment": "NH2N", "formula": "H2N2", "face": "Cu(111)", "about": "Part of a network of reactions for the thermal atomic layer deposition of Cu on itself. The slab was cut from the crystal at rev-vdW-DF2's lattice (a = 3.608 Å), and is 6.2 Å thick, with its lowest 50% of atoms held. In rev-vdW-DF2's tests of this slab with Cl, CO and an adatom, a finer k-mesh than the energies' moved an energy of adsorption by up to 0.02 eV (1.4%), a wider cell (where the site was the same) by 0.03 eV (2.2%), and more held layers by 0.04 eV (3.0%), where the percentages are of those energies' mean size.", "method": "Plane-wave PAW DFT. rev-vdW-DF2 made the structures and vibrations, from starts that learned potentials proposed, and r²SCAN+rVV10, optB88-vdW and RPBE are single points on those structures. optB88-vdW is close kin to rev-vdW-DF2, so their agreement shows little, and RPBE has no dispersion, so it binds large fragments too weakly. A star marks what is adsorbed. Each fragment is alone in its cell on a clean face, where a film that grows is crowded and rough. Energies are electronic, with no zero-point energy unless they say so. The slab is Cu64, with its lowest 32 atoms held, in a cell of 0.90 nm² by 22.5 Å, with a dipole correction. Its k-mesh is 2×2 shifted for structures and 4×4 shifted for energies, which are extrapolated from a Gaussian smearing of 0.2 eV. Each energy had a search for lower electronic states. rev-vdW-DF2's also tested for a magnet, and the other methods have spin only where it found one. Free molecules and solids were relaxed in rev-vdW-DF2 too, in cells and meshes of their own, and each method has one cutoff for them and the slab. Atoms count as bonded within 1.22 times the sum of their covalent radii plus 0.1 Å, and hollows of different stacking aren't told apart. Wavenumbers are with the slab held still, so by the reduced mass the stretch of a bond to one of its atoms is too low, by up to about half where that atom is much the lighter.", "search": "The learned potential PET-MAD relaxed 40 starts, which were made by docking it at random sites. It then tried 16 changes to the lowest. Another learned potential relaxed 96 more starts. DFT relaxed 4 of the proposed structures.", "known_errors": ["Against 9 binding energies of H, O and small molecules on Ru, Rh and Ir, derived from measurements, the mean absolute error was 0.33 eV (29% of the mean size) in rev-vdW-DF2, 0.49 (43%) in r²SCAN+rVV10, 0.33 (29%) in optB88-vdW and 0.29 (25%) in RPBE. In rev-vdW-DF2, all of them were too strong. RPBE's error is mostly that of NH₃ and two alkanes, which it binds too weakly or not at all. In rev-vdW-DF2, 7 differences between them of over 0.2 eV (0.61 on average) were 25% off, and 100% had the right sign. So rev-vdW-DF2 missed our pass mark (0.2 eV and 25%, with differences under 50% off and 85% right in sign). Trends between faces are barely tested. No measured case had a halogen, a precursor or a large ligand, or was on Mo or a compound.", "A random 75 early fragments were searched again, about three times as hard and from another seed. In rev-vdW-DF2 that found a state over 0.1 eV lower (3% of a mean formation energy) in 6 of them, by at most 0.8 eV. The larger ones among them had had about 50 to 65 starts on PET-MAD, where later ones have 112."], "formation_energy_eV": {"reaction": "2 NH3(g) → NH2N* + 2 H2(g)", "rev-vdW-DF2": 2.17, "r²SCAN+rVV10": 2.22, "optB88-vdW": 2.14, "RPBE": 2.92, "range": "0.78 eV, 33% of their mean size (0.08 eV without RPBE)", "signs": "agree"}, "in_rev-vdW-DF2": {"bonded": "N to 3 Cu", "bonds_to_the_slab_Å": {"N1–Cu(s)": [1.92, 1.92, 2.02]}, "own_bonds_Å": {"N1–N2": 1.34, "N2–H3": 1.02, "N2–H4": 1.02}, "bader_charge_e": -0.46, "bader_charges_e": {"N1": -0.64, "N2": -0.6, "H3": 0.39, "H4": 0.39}, "work_function_eV": {"clean": 5.02, "with_it": 4.19}, "d_band_centre_of_the_bonded_atoms_when_clean_eV": -2.44, "largest_move_of_a_slab_atom_Å": 0.13, "wavenumbers_cm-1": "115 142 165 275 320 401 423 1157 1206 1583 3338 3458", "poses_and_their_eV_above_it_on_the_structures_mesh": [["N to 3 Cu", 0.0], ["N to 3 Cu", 0.07], ["N to 3 Cu; N to 1 Cu", 0.25]], "structure_Å": "N1 0.00 0.00 1.26; N2 -0.08 0.04 2.60; H3 0.09 0.95 3.04; H4 -0.77 -0.56 3.04; Cu(s) -0.14 -1.51 0.08; Cu(s) -1.41 0.81 0.06; Cu(s) 1.23 0.87 0.08"}, "run_times": ["a search for a fragment's poses with the learned potential PET-MAD (68 atoms): 132 s on 16 vCPUs (AMD EPYC).", "relaxations with a learned potential, and not DFT (68 atoms): 9 s on one shared H100.", "rev-vdW-DF2 relaxation of a slab, 5 runs (64 to 68 atoms): 33 to 83 s each on 16 vCPUs (AMD EPYC).", "rev-vdW-DF2 single point on a slab, with a search for lower electronic states, 3 runs (64 to 68 atoms): 61 to 436 s each on 16 vCPUs (AMD EPYC, Intel Xeon).", "r²SCAN+rVV10 single point on a slab, with a search for lower electronic states, 2 runs (64 to 68 atoms): 156 to 216 s each on 16 vCPUs (AMD EPYC).", "optB88-vdW single point on a slab, with a search for lower electronic states, 2 runs (64 to 68 atoms): 51 to 111 s each on 16 vCPUs (AMD EPYC, Intel Xeon).", "RPBE single point on a slab, with a search for lower electronic states, 2 runs (64 to 68 atoms): 42 to 46 s each on 16 vCPUs (AMD EPYC).", "rev-vdW-DF2 force constants of an adsorbate by finite differences in the DFT code (68 atoms): 280 s on 16 vCPUs (AMD EPYC)."]}